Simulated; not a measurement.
{"formula": "La4Bi2S9", "space_group": "Pnma", "property": "band gap under pressure", "method": {"name": "r²SCAN+rVV10, from cells of slightly less and more volume with the shape and atoms relaxed, at 0 K", "program": "dft", "known_error": "In our tests of r²SCAN on nine mostly stiff crystals without moments, the gap's dE/d ln V was on average 1.0 eV from the measured one and its dE/dP 7 meV per GPa, though a soft crystal's error per GPa can be many times that."}, "notes": ["The slopes leave out spin–orbit coupling, which can change them."], "caution": "The crystal's structure or ground state is in some doubt; see the notes after the results.", "structure": {"cell": {"a": 28.467, "b": 4.025, "c": 12.907}, "sites": [["La", "4c", 0.0509, 0.25, 0.2444], ["La", "4c", 0.1866, 0.25, 0.1124], ["La", "4c", 0.3075, 0.25, 0.9319], ["La", "4c", 0.3206, 0.25, 0.2674], ["Bi", "4c", 0.0606, 0.25, 0.5742], ["Bi", "4c", 0.4344, 0.25, 0.4445], ["S", "4c", 0.1341, 0.25, 0.9013], ["S", "4c", 0.1453, 0.25, 0.322], ["S", "4c", 0.1574, 0.25, 0.598], ["S", "4c", 0.2558, 0.25, 0.7358], ["S", "4c", 0.2687, 0.25, 0.469], ["S", "4c", 0.3881, 0.25, 0.6286], ["S", "4c", 0.4396, 0.25, 0.2115], ["S", "4c", 0.4602, 0.25, 0.9049], ["S", "4c", 0.4987, 0.25, 0.6119]], "relaxed_in": "r²SCAN+rVV10", "starting_structure": "a calculated one from the Materials Project"}, "values": {"gap_slope_with_pressure_meV_per_GPa": -34.3, "gap_slope_with_log_volume_eV": 2.52, "least_direct_gap_slope_with_log_volume_eV": 2.52, "hydrostatic_bulk_modulus_GPa": 73.4}, "ground_state": {"method": "r²SCAN+rVV10", "program": "dft", "energy_above_hull_meV_per_atom": 13, "band_gap_eV": 1.26, "band_gap_with_spin_orbit_eV": 1.23, "magnetic_order": "none"}, "notes_on_the_results": {"notes": ["With 2% less and more volume (steps of 0.02 in ln V), and the shape and atoms relaxed, the pressure changes by +1.53 and −1.40 GPa, which is a bulk modulus of 73.4 GPa. Each 1% of volume changes a by 0.36%, b by 0.28% and c by 0.35%.", "The r²SCAN+rVV10 gap changes by −51 meV when squeezed and by +50 meV when stretched, so dE/d ln V is 2.52 eV and dE/dP is −34.3 meV per GPa.", "The gap stays direct, so the least direct gap has nearly the same slope.", "The remaining notes are on the crystal's structure and ground state.", "Spin–orbit coupling narrows the gap in r²SCAN+rVV10 little, if at all. In our tests on such compounds of Pb, Bi or Po, that gap was typically 20 to 30% narrower than HSE06's, which may itself be too wide."]}, "run_times": {"this_property": ["r²SCAN+rVV10 relaxation in a fixed cell, 6 runs (60 atoms, 28 k-points): from 52 s (4 steps) to 2.0 min (5 steps) on 16 vCPUs (AMD EPYC), summing to 9.3 min.", "r²SCAN+rVV10 single point with band energies, 3 runs (60 atoms, 10 k-points, bands at 36 k-points): 70 to 79 s each on 16 vCPUs (AMD EPYC), summing to 3.7 min.", "Together these used 3.5 vCPU-hours."]}}